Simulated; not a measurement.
{"formula": "Zn2SnO4", "space_group": "P4_122", "property": "Seebeck coefficient against doping and temperature", "of": {"carriers": "electrons"}, "method": {"name": "Boltzmann equation at a constant relaxation time, on HSE06's bands with spin–orbit coupling, as our own script fitted them to its levels and r²SCAN's", "program": "The DFT code and BoltzTraP2 26.3.1", "known_error": "In our only tests with gaps over 1 eV in r²SCAN, on three oxides and TiCoSb, whose gaps reach 2.2 eV, it fell short of all 14 measured coefficients, typically by a third."}, "notes": ["BoltzTraP2 interpolated the bands from 126 k-points that symmetry leaves distinct, and misses further points near the edges by about 2 meV.", "Each mass is that of one parabolic band with as many electrons and the same conductivity or Seebeck coefficient.", "The values without an axis are for grains of all orientations side by side.", "While one sign of carrier conducts, the coefficient depends on how the relaxation time changes with energy, and not on its length. The second set of values has scattering in proportion to the density of states, which in doped crystals missed measurements by more, nearly always falling short, and sometimes had the wrong sign.", "The highest power factor is sought among the dopings of 10¹⁷ to 10²¹ per cm³ that give the coefficient the carriers' own sign, and leave the Fermi level within 0.5 eV of the gap.", "Doping only moves the Fermi level in the static crystal's bands, which is crude at 10²¹ per cm³. Phonon drag and polarons are left out, and whether the crystal can be so doped or so heated isn't calculated.", "The remaining notes are on the crystal's structure and ground state.", "The gap of an oxide of Zn, Cd, In or tetravalent Sn in r²SCAN is often half the real one."], "caution": "Some of these results are doubtful; see the notes after them.", "values": {"net_doping_per_cm3": [1e+18, 1e+19, 1e+20, 1e+21], "seebeck_coefficient_microvolt_per_K": {"300 K": [-321, -142, -38, null], "600 K": [-411, -220, -73, null], "900 K": [-464, -270, -105, null]}, "seebeck_coefficient_with_scattering_by_density_of_states_microvolt_per_K": {"300 K": [-273, -105, -21, null], "600 K": [-362, -175, -44, null], "900 K": [-414, -221, -67, null]}, "seebeck_coefficient_by_axis_microvolt_per_K": {"a": {"300 K": [-321, -142, -37, null], "600 K": [-411, -220, -73, null], "900 K": [-464, -270, -105, null]}, "c": {"300 K": [-321, -142, -38, null], "600 K": [-411, -220, -74, null], "900 K": [-464, -270, -105, null]}}, "conductivity_over_relaxation_time_1e18_per_ohm_m_s": {"300 K": [0.11, 1.0, 9.5, null], "600 K": [0.1, 1.0, 9.4, null], "900 K": [0.1, 0.99, 9.3, null]}, "conductivity_over_relaxation_time_by_axis_1e18_per_ohm_m_s": {"a": {"300 K": [0.11, 1.1, 9.6, null], "600 K": [0.1, 1.0, 9.5, null], "900 K": [0.1, 0.99, 9.3, null]}, "c": {"300 K": [0.1, 1.0, 9.4, null], "600 K": [0.1, 1.0, 9.3, null], "900 K": [0.099, 0.98, 9.2, null]}}, "fermi_level_above_the_conduction_band_bottom_eV": {"300 K": [-0.03, 0.05, 0.28, null], "600 K": [-0.12, 0.02, 0.27, null], "900 K": [-0.22, -0.03, 0.26, null]}, "conductivity_mass_in_electron_masses": {"300 K": [0.27, 0.27, 0.3, null], "600 K": [0.27, 0.28, 0.3, null], "900 K": [0.28, 0.28, 0.3, null]}, "seebeck_mass_in_electron_masses": {"300 K": [0.26, 0.26, 0.27, null], "600 K": [0.26, 0.26, 0.27, null], "900 K": [0.27, 0.27, 0.28, null]}, "highest_power_factor_over_relaxation_time_1e10_W_per_m_K2_s": {"300 K": 2.1, "600 K": 5.8, "900 K": 11}, "doping_at_that_power_factor_per_cm3": {"300 K": 1e+19, "600 K": 3e+19, "900 K": 6e+19}, "seebeck_coefficient_at_that_power_factor_microvolt_per_K": {"300 K": -129, "600 K": -131, "900 K": -135}, "gap_of_these_bands_eV": 3.25}, "structure": {"cell": {"a": 6.133, "c": 8.616}, "sites": [["Zn", "4a", 0, 0.2248, 0], ["Zn", "4c", 0.2539, 0.2539, 0.375], ["Sn", "4b", 0.5, 0.2339, 0], ["O", "8d", 0.0103, 0.2553, 0.756], ["O", "8d", 0.2574, 0.4775, 0.9901]], "relaxed_in": "r²SCAN", "starting_structure": "a calculated one from the Alexandria database"}, "ground_state": {"method": "r²SCAN", "program": "dft", "energy_above_hull_meV_per_atom": 8, "magnetic_order": "none"}, "notes_on_the_results": {"notes": ["The bands are r²SCAN's, corrected by a fit to HSE06's own levels at 36 k-points. Near the edges the fit misses a point that is left out of it by about 4 meV, on average.", "The bands have a gap of 3.26 eV, against a gap of 2.01 eV in r²SCAN with spin–orbit coupling.", "Within 0.3 eV of their bottom, the conduction bands have minima at Γ (one valley). Near the valence band's top the fit misses one of HSE06's own levels by 44 meV.", "A null Seebeck coefficient at one doping is where the Fermi level would lie over 0.5 eV beyond the gap, which wasn't calculated."]}, "run_times": {"this_property": ["r²SCAN+SOC single point with band energies, 7 runs (28 atoms, 36 k-points): from 89 s (bands at 18 k-points) to 3.1 min (bands at 40 k-points) on 16 vCPUs, summing to 14 min.", "Gaussian-process model of a hybrid's correction to the bands, 3 runs: 1 to 2 s each on 4 vCPUs (Intel Xeon), summing to 5 s.", "HSE06+SOC single point with band energies, 5 runs (28 atoms, 18 k-points, bands at 6 k-points, light settings): 4.1 to 11 min each on 32 vCPUs (AMD EPYC), summing to 34 min.", "BoltzTraP2, band interpolation and Boltzmann transport (28 atoms, 36 bands, 126 irreducible k-points): 6 s on 4 vCPUs (Intel Xeon).", "BoltzTraP2, band interpolation and search for valleys (28 atoms, 36 bands, 126 irreducible k-points): 3 s on 4 vCPUs (Intel Xeon).", "Together these used 22 vCPU-hours."]}}